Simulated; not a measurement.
{"formula": "CuWO4", "space_group": "P-1", "property": "relaxed structure and ground state", "method": {"name": "optB88-vdW", "program": "VASP 6.6.1", "in_general": "The crystal is relaxed with density functional theory in VASP, a plane-wave PAW code, using optB88-vdW, a nonlocal van der Waals functional, with spin. DFT starts from a learned potential's guess (PET-MAD or PET-OMat) where that lies near the starting structure, and from the starting structure too where the guess goes far. A few collinear magnetic orders are tried wherever a moment survives, and the relaxation keeps the starting symmetry unless such an order lowers it. All this is at 0 K, for perfectly ordered crystals, without zero-point energy, spin–orbit coupling or a Hubbard U. VASP gives the energies, forces and stresses, and our own optimiser moves the atoms and the cell, with the stress corrected for the finite cutoff."}, "caution": "Some of these results are doubtful; see the notes after them.", "structure": {"cell": {"a": 4.725, "b": 4.916, "c": 5.936, "alpha": 87.65, "beta": 82.31, "gamma": 87.1}, "sites": [["Cu", "2i", 0.004, 0.2499, 0.3416], ["W", "2i", 0.4816, 0.2538, 0.8281], ["O", "2i", 0.2332, 0.9055, 0.3806], ["O", "2i", 0.251, 0.4288, 0.6484], ["O", "2i", 0.2819, 0.9474, 0.9118], ["O", "2i", 0.2852, 0.4297, 0.119]], "relaxed_in": "optB88-vdW", "starting_structure": "a measured one from the Crystallography Open Database", "before_relaxation": {"space_group": "P-1", "cell": {"a": 4.71, "b": 4.885, "c": 5.845, "alpha": 88.35, "beta": 82.8, "gamma": 87.49}, "sites": [["Cu", "2i", 0.0065, 0.2445, 0.3392], ["W", "2i", 0.4775, 0.2553, 0.8271], ["O", "2i", 0.2365, 0.9015, 0.3802], ["O", "2i", 0.2527, 0.4255, 0.6433], ["O", "2i", 0.2825, 0.9465, 0.909], ["O", "2i", 0.2845, 0.4271, 0.1222]]}}, "values": {"volume_Å3_per_atom": 11.36, "density_g_per_cm3": 7.58, "formation_energy_eV_per_atom": -1.818, "band_gap_eV": 0.45, "least_direct_gap_eV": 0.65, "magnetic_order": "antiferromagnetic", "net_spin_moment_μB_per_formula_unit": 0.0, "largest_atomic_spin_moment_μB": 0.57}, "measured": ["Measured at an unlisted temperature: a = 4.710 Å, b = 4.885 Å, c = 5.845 Å, α = 88.35°, β = 82.80° and γ = 87.49° (Schofield et al., Acta Crystallographica B, 1997; COD 2101692). The relaxed volume is 2.4% larger. In the measured cell, the relaxed fractional coordinates put every atom within 0.04 Å of its measured place."], "notes_on_the_results": {"notes": ["Relaxed CuWO₄: space group P-1, 12 atoms in the primitive cell, 11.36 Å³ per atom, 7.58 g/cm³", "Neighbours: Cu has 6 O (4 at 1.94 to 2.01 and 2 at 2.41 to 2.50 Å) [CuO₆ octahedron, uneven bonds, angles 80 to 100°]. W has 6 O at 1.79 to 2.20 Å [WO₆ octahedron, uneven bonds, angles 73 to 103°]. O1 has 1 W at 1.87 Å and 2 Cu at 1.99 and 2.01 Å. O2 has 1 W at 1.79 Å and 2 Cu at 1.94 and 2.50 Å. O3 has 2 W at 1.83 and 2.20 Å and 1 Cu at 2.41 Å. O4 has 1 Cu at 1.96 Å and 2 W at 2.01 and 2.05 Å. The shortest Cu–Cu distance is 3.03 Å, W–W 3.17 Å and Cu–W 3.46 Å.", "Formation energy: −1.818 eV per atom, from fcc Cu (space group Fm-3m), bcc W (space group Im-3m) and O₂ molecules.", "Magnetism: antiferromagnetic, with no net moment. Spins are opposed in all of the Cu–Cu pairs at 3.03 Å and in all at 3.15 Å. The spins form alternating (010) layers, 2.5 Å apart. The moments within atomic spheres, whose radii are about 0.4 of each atom's shortest bond and so grow with it, are Cu ±0.57, O2 ±0.05, O4 ±0.05 μB.", "This is the lowest state found from 12 collinear starts. On the structure relaxed from parallel spins, rougher runs with fewer k-points give the states these energies in meV per Cu, by the share of Cu–Cu pairs that are opposed: none at 3.00 Å, none at 3.15 Å, none at 4.69 Å and all at 4.72 Å, −30; this order (all at 3.00 Å, all at 3.15 Å, all at 4.69 Å and none at 4.72 Å), −29; none at 3.00 Å, all at 3.15 Å, all at 4.69 Å and none at 4.72 Å, −28; all at 3.00 Å, none at 3.15 Å, all at 4.69 Å and none at 4.72 Å, −24; parallel, 0. With each relaxed and with the full k-points, this state lies 31 meV per Cu below parallel spins. The order that is lowest in the list has no final run to set against this one, so the pattern of the opposed spins is in doubt. The list leaves out further states, from −19.1 up. In the list, the state at 0 is a metal.", "Band gap (optB88-vdW): 0.45 eV, indirect, from a point near k = (−0.1, 0.46, 0.36) to a point near k = (0.2, 0.12, 0.18). The least direct gap is 0.65 eV, at a point near k = (0.11, 0.09, 0.14). Here k is in the reciprocal axes of the conventional cell."], "on_the_method": {"caveats": ["The order that is lowest in the list has no final run to set against this one, so the pattern of the opposed spins is in doubt."]}}, "run_times": {"this_calculation": ["VASP, optB88-vdW single point, 11 runs (12 atoms): from 72 s (40 k-points, spin-polarised, light settings) to 31 min (360 k-points, spin-polarised) on 16 vCPUs, summing to 96 min.", "VASP, optB88-vdW single point, 7 runs (24 atoms, spin-polarised, light settings): from 3.8 min (54 k-points) to 41 min (60 k-points) on 32 vCPUs, summing to 2.3 h.", "The learned potential PET-OMat, finite-difference Hessian to precondition DFT's relaxation, 2 runs (12 atoms): 11 s each on 4 vCPUs.", "VASP, optB88-vdW relaxation, 2 runs (12 atoms, spin-polarised): 14 min (72 k-points, 4 steps) and 40 min (160 k-points, 5 steps) on 16 vCPUs.", "VASP, optB88-vdW single point with band energies (12 atoms, 160 k-points, bands at 521 k-points, spin-polarised): 18 min on 16 vCPUs (Intel Xeon).", "Together these used 118 vCPU-hours."]}}